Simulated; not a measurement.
{"formula": "La2Cd3Sn3", "space_group": "Pmmm", "property": "orbital make-up of the electronic states", "method": {"name": "r²SCAN, with Löwdin's projections of the states", "program": "our DFT code", "known_error": "In our tests on 61 crystals, our DFT code and VASP agreed within 0.05 eV on a centre and 1 point on a share nine times in ten, but another choice of orbitals often changes a share by 10 to 60% of itself, and typically moves a centre by 0.1 eV, or by 0.3 for an early metal's d and 0.7 for a metal's p."}, "notes": ["Our DFT code projects the states on free atoms' orbitals, made orthogonal by Löwdin's method, and our own script averages over energy, so counts and shares are approximate.", "A shell's centre is the mean energy of the middle 80% of its filled states, over all its element's atoms, and its marks are the means around their 10% and 90% points. Its count includes its share of the bonds, so a formally empty shell has one too.", "In our tests against measurement (in arXiv:1505.05245 and arXiv:2007.11150), r²SCAN put the d states of Zn and Cd 1.6 to 3.2 eV too high.", "Energies are from the Fermi level, and states are counted down to −12 eV, or −17 for La 5d, Cd 4d, Sn 5s and Sn 5p. A shell may have gaps between its marks, so its centre is a mean and needn't be a level. Weight in a distant band can pull a mark far out, and the centre too.", "Densities of states are of both spins, and are converged to about 5%, except beside narrow peaks and in dips. Those at the Fermi level are averaged over about 0.1 eV, so beside a steep edge they take in its tail.", "The rest of the states lies in shells that aren't named, such as most elements' outer s, or in no orbital, as between the atoms. Most metals' empty p shells aren't projected on, so their neighbours' counts and shares take in part of that weight.", "The d shell of La is wide enough to take in part of the neighbours' states, so its weight in the filled states and at the Fermi level can be too high.", "The f shell of La is empty in the free atom, so its count is mixed in from other states, and its weight in the filled states and at the Fermi level depends much on the projection.", "These states are calculated without spin–orbit coupling, which would split Sn 5p."], "structure": {"cell": {"a": 4.734, "b": 4.896, "c": 9.222}, "sites": [["La", "2q", 0, 0, 0.2554], ["Cd", "1e", 0, 0.5, 0], ["Cd", "2t", 0.5, 0.5, 0.241], ["Sn", "1b", 0.5, 0, 0], ["Sn", "1d", 0.5, 0, 0.5], ["Sn", "1g", 0, 0.5, 0.5]], "relaxed_in": "r²SCAN", "starting_structure": "a calculated one, made by putting other elements into a structure from the Materials Project or the Crystallography Open Database and relaxing it with the learned potential PET-OMat"}, "values": {"filled_shells": {"La 5d": {"electrons_per_atom": 2.7, "centre_eV": -2.16, "lower_mark_eV": -6.5, "upper_mark_eV": -0.4}, "La 4f": {"electrons_per_atom": 0.2, "centre_eV": -1.25, "lower_mark_eV": -4.9, "upper_mark_eV": -0.1}, "Cd 4d": {"electrons_per_atom": 9.9, "centre_eV": -9.11, "lower_mark_eV": -9.4, "upper_mark_eV": -8.9}, "Sn 5s": {"electrons_per_atom": 1.5, "centre_eV": -7.09, "lower_mark_eV": -9.0, "upper_mark_eV": -3.7}, "Sn 5p": {"electrons_per_atom": 2.8, "centre_eV": -2.29, "lower_mark_eV": -5.5, "upper_mark_eV": -0.7}}, "states_at_the_fermi_level_per_eV_per_atom": 0.48, "mean_states_per_eV_per_atom_in_ranges_from_the_fermi_level": {"−1.5 to 0 eV": 0.53, "−0.3 to 0 eV": 0.46, "0 to 0.3 eV": 0.52, "0 to 1.5 eV": 0.55}, "shares_at_the_fermi_level_percent": {"La 5d": 39, "Sn 5p": 27, "La 4f": 7, "Sn 5s": 4, "Cd 4d": 1, "the rest": 23}, "states_at_the_fermi_level_per_eV_per_atom_of_its_element": {"La 5d": 0.75, "La 4f": 0.13, "Cd 4d": 0.008, "Sn 5s": 0.046, "Sn 5p": 0.34}}, "ground_state": {"method": "r²SCAN", "program": "our DFT code", "energy_above_hull_meV_per_atom": 63, "magnetic_order": "none"}, "notes_on_the_results": {"notes": ["Within 1.5 eV of the Fermi level the density of states, per eV and atom and averaged over about 0.1 eV, is highest (0.86) at −1.30 eV. It stays above half of that from −2.53 to −0.93 eV, which reaches beyond those 1.5 eV. Within 1.5 eV of the Fermi level it is lowest (0.34) at −0.70 eV."]}, "run_times": {"this_property": ["Our DFT code, r²SCAN single point with density of states (8 atoms, 224 k-points, 1,372-point k-mesh for the density of states): 36 s on 16 vCPUs (Intel Xeon)."]}}